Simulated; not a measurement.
{"formula": "Sr2InBiN", "space_group": "P4/mmm", "property": "optical response and colour of a metal", "method": {"name": "r²SCAN+rVV10", "program": "dft", "known_error": "In our tests on 21 metals, its reflectance near 633 nm missed the measured one by 4 percentage points in the median, but by 19 to 28 in copper, TiN and AuAl₂, and in an earlier test by 38 in VN."}, "notes": ["The spectrum is that of independent particles, without local fields or spin–orbit coupling. The free electrons' damping isn't calculated, but taken as 0.1 eV. The transitions between bands are smeared by 0.1 eV, and their lifetimes, which would smooth peaks and dips, are left out.", "A reflectance is a flat surface's at normal incidence, and the colour is that of its mirror reflection in daylight. They and ε are means over polarisations. The film is free-standing and has that mean ε, and the sunlight is AM1.5G. The sphere is far smaller than the wavelength, and a value for a range is a mean over photon energy.", "The lowest plasmon is taken as the first energy at which ε₁ rises through zero with an ε₂ under 2, or under 5 if that zero is sharp. The strongest peak of energy loss can lie far higher."], "structure": {"cell": {"a": 5.272, "c": 4.648}, "sites": [["Sr", "2e", 0, 0.5, 0.5], ["In", "1a", 0, 0, 0], ["Bi", "1c", 0.5, 0.5, 0], ["N", "1b", 0, 0, 0.5]], "relaxed_in": "r²SCAN+rVV10", "starting_structure": "a calculated one from the Alexandria database"}, "values": {"unscreened_plasma_energy_of_free_electrons_eV": 3.18, "least_unscreened_plasma_energy_over_polarisations_eV": 2.07, "polarisation_of_plasmon_and_onset": "along c", "lowest_plasmon_eV": 1.14, "interband_onset_eV": 1.07, "width_of_clear_window_above_plasmon_eV": 0.0, "reflectance_percent": {"450 nm": 50, "550 nm": 52, "633 nm": 53, "650 nm": 53}, "permittivity_at_633_nm": {"ε1": 2.6, "ε2": 21}, "interband_ε2": {"0.5 eV": 2.9, "0.75 eV": 2.9, "1 eV": 5.8, "1.25 eV": 9.8, "1.5 eV": 17, "2 eV": 21, "3 eV": 9.0, "5 eV": 6.1}, "colour_CIELAB": {"L*": 77, "a*": 2, "b*": 1, "C*": 2}, "sunlight_absorbed_by_an_opaque_piece_percent": 51, "daylight_through_a_10_nm_film_percent": 26, "width_of_hyperbolic_range_eV": 0.53, "absorption_of_a_small_sphere_in_water_um2_per_um3": {"400 to 700 nm": 18, "700 to 1350 nm": 5.3}, "mean_interband_ε2_from_800_to_2500_nm": 7.4}, "ground_state": {"method": "r²SCAN+rVV10", "program": "dft", "energy_above_hull_meV_per_atom": 91, "magnetic_order": "none"}, "notes_on_the_results": {"notes": ["The free electrons' plasma energy is 3.18 eV (2.1 across c and 4.7 along c). The plasmon is given for light polarised along c, where the crystal conducts best. With the transitions between bands, the lowest plasmon lies at 1.14 eV, where that polarisation's ε₁ rises through zero and ε₂, with the free electrons' part, is 2.8. With such a loss a zero counts only if its width is under a fifth of its energy, and this one's width is 0.16 eV, which depends on the assumed damping. By axis, the lowest plasmons are: none under 8 eV (a zero at 0.43 eV is too damped) across c and 1.14 eV along c.", "Up to 8 eV, the mean ε₂ of the transitions between bands has local peaks of 26 at 1.8 eV and 8.6 at 4.7 eV. For light polarised along c, the ε₂ of the transitions between bands first reaches 1 at 1.07 eV. It is over 1 at the plasmon, so no clear window, in which it would stay under 1, opens there.", "At 633 nm, by axis, ε is −0.11 + 22i across c and 8.0 + 19i along c. Depending on the polarisation, it reflects 56% across c and 48% along c, a contrast of 7 points by the unrounded values.", "Between 0.5 and 5 eV, a small sphere of it in water absorbs with its most prominent peak at 3.48 eV, where its cross-section for each volume is 57 μm² per μm³ and ε is −1.9 + 4.9i for the polarisation that absorbs most. By 5 eV that cross-section has risen further, to 82. The sphere's plasmon needs ε₁ near −3.5 and a small ε₂.", "From 0.54 eV to 1.07 eV the crystal is hyperbolic: ε₁ is negative for one polarisation and positive for another, and in both larger in size than ε₂. The loss matters least at 0.84 eV, where ε is 18 + 5.8i across c and −16 + 3.8i along c. Its lower end is set by the positive ε₁, and just beyond it ε is 6.4 + 7.0i across c. Its upper end is set by the negative ε₁, and just beyond it ε is −2.4 + 2.7i along c."]}, "run_times": {"this_property": ["r²SCAN+rVV10 single point with independent-particle optics (5 atoms, 432 k-points, 74 bands, k·p interpolation between the k-points): 76 s on 4 vCPUs (Intel Xeon)."]}}